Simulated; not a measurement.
{"formula": "ScIr2Al", "space_group": "P4/mmm", "property": "plasma frequency and Fermi velocity", "method": {"name": "r²SCAN", "program": "The DFT code and BoltzTraP2 26.3.1", "known_error": "In our tests on 28 metals, its plasma frequencies missed the measured ones by 13% in the median and were mostly too high, most of all in the magnets Fe and FeSn, at 1.7 and 2.6 times the measured."}, "notes": ["The sums over the Fermi surface are at 300 K, without spin–orbit coupling. The plasma frequency is Drude's, unscreened. All electrons are taken to have one mean free path λ, which isn't calculated. Correlations that make electrons heavier are left out."], "caution": "Some of these results are doubtful; see the notes after them.", "structure": {"cell": {"a": 4.346, "c": 3.155}, "sites": [["Sc", "1a", 0, 0, 0], ["Ir", "2e", 0, 0.5, 0.5], ["Al", "1c", 0.5, 0.5, 0]], "relaxed_in": "r²SCAN", "starting_structure": "a calculated one from the Open Quantum Materials Database"}, "values": {"plasma_frequency_eV": 2.22, "rms_fermi_velocity_1e5_m_per_s": 5.43, "resistivity_times_mean_free_path_1e-16_ohm_m2": 62.1, "lowest_plasma_frequency_eV": 1.32, "highest_plasma_frequency_eV": 3.37, "resistivity_times_mean_free_path_along_best_axis_1e-16_ohm_m2": 27.9, "resistivity_times_mean_free_path_along_worst_axis_1e-16_ohm_m2": 160}, "ground_state": {"method": "r²SCAN", "program": "dft", "energy_above_hull_meV_per_atom": 21, "magnetic_order": "none"}, "notes_on_the_results": {"notes": ["The plasma frequency is 1.32 eV in the ab plane and 3.37 along c, with a root mean square of 2.22. On their own k-mesh, these sums have 0.095 states per eV and atom at the Fermi level.", "The resistivity times λ is 160 × 10⁻¹⁶ Ω m² in the ab plane and 27.9 along c, with a harmonic mean of 62.1.", "A check of the slopes at some points suggests that the interpolation makes the plasma frequency about 5% too low.", "The remaining notes are on the crystal's structure and ground state.", "The crystal lies 21 meV per atom above another structure of this formula, one from the Materials Project in space group Fm-3m."]}, "run_times": {"this_property": ["r²SCAN single point with band energies, 8 runs (4 atoms, 784 k-points): from 7 s (bands at 135 k-points) to 25 s (bands at 320 k-points) on 4 vCPUs, summing to 95 s.", "r²SCAN single point with band energies, 10 runs (4 atoms, 784 k-points): from 7 s (bands at 1,980 k-points) to 12 s (bands at 2,480 k-points) on 16 vCPUs, summing to 97 s.", "BoltzTraP2, band interpolation and Boltzmann transport, 4 runs (4 atoms): from 7 s (5 bands, 315 irreducible k-points) to 30 s (6 bands, 1,980 irreducible k-points) on 4 vCPUs (AMD EPYC), summing to 59 s.", "BoltzTraP2, band interpolation and Boltzmann transport, 2 runs (4 atoms, 6 bands): 2.1 min (5,376 irreducible k-points) and 20 min (14,880 irreducible k-points) on 32 vCPUs (Intel Xeon).", "Together these used 12 vCPU-hours."]}}